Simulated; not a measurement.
{"formula": "YIr2Si2", "space_group": "I4/mmm", "property": "vacancy", "of": {"defect": "Ir vacancy", "charge": 0}, "method": {"name": "r²SCAN supercell, relaxed in a fixed cell", "program": "dft", "known_error": "In 25 pure metals the vacancy's energy was 0.3 eV from the measured one on average and up to 1.1 eV off; no alloy or metallic compound was checked, and of magnetic compounds only two oxides, whose O vacancies were 0.3 and 0.9 eV too high."}, "notes": ["It is in a supercell of 60 atoms that repeats every 9.9 Å.", "In the compound the chemical potential of Ir is at most its element's, and wherever it is lower, the vacancy costs less by as much.", "The values leave out spin–orbit coupling."], "caution": "The crystal's structure or ground state is in some doubt; see the notes after the results.", "values": {"formation_energy_with_its_atom_put_in_its_element_eV": 2.39, "the_same_with_no_atom_moved_eV": 2.81, "element_as": "fcc Ir (space group Fm-3m)", "change_of_net_moment_muB": 0.0}, "structure": {"cell": {"a": 4.061, "c": 9.936}, "sites": [["Y", "2a", 0, 0, 0], ["Ir", "4d", 0, 0.5, 0.25], ["Si", "4e", 0, 0, 0.3778]], "relaxed_in": "r²SCAN", "starting_structure": "a calculated one from the Materials Project"}, "ground_state": {"method": "r²SCAN", "program": "dft", "energy_above_hull_meV_per_atom": 0, "magnetic_order": "none"}, "notes_on_the_results": {"notes": ["Relaxing moves the nearest atoms: 4 Si by 0.18 Å inwards; 4 Ir by 0.03 Å outwards.", "A learned potential (PET-OMat) gave DFT its first guess, and found no other low minimum by pushing the atoms around this vacancy.", "The remaining notes are on the crystal's structure and ground state.", "Learned potentials relaxed some other structures of this formula and put them higher, and DFT didn't calculate them, so one may still be lower."]}, "run_times": {"this_property": ["The learned potential PET-OMat, relaxations of a supercell with a vacancy (59 atoms, 1 defect position): 36 s on 16 vCPUs (AMD EPYC).", "r²SCAN relaxation in a fixed cell, 2 runs (18 k-points): 50 s (60 atoms, 4 steps) and 83 s (59 atoms, 5 steps) on 16 vCPUs (AMD EPYC).", "r²SCAN single point, 4 runs (59 atoms): from 32 s (18 k-points) to 4.5 min (175 k-points) on 16 vCPUs (AMD EPYC), summing to 7.3 min.", "r²SCAN single point, 2 runs (5 atoms): 9 s (216 k-points) and 58 s (2,100 k-points) on 4 vCPUs (AMD EPYC).", "Together these used 2.8 vCPU-hours.", "Its runs, timed or not, include those on the perfect crystal, but not any shared ones behind its element's energy."]}}